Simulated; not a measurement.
{"material": "amorphous Ti₀.₆Sn₀.₄O₂ on GaN", "family": "amorphous insulators on GaN and silicon carbide", "design": {"channel": "GaN", "host": "Ti", "guest": "Sn", "share": 0.4, "nitrogen": 0}, "what": "one periodic stack of amorphous Ti₀.₆Sn₀.₄O₂ and GaN(0001), with two interfaces", "formula": "Ga120Sn15Ti22H18N120O83", "method": "Quenched from the melt with the learned potential PET-MAD, and partly relaxed in r²SCAN with the channel's inner planes held. The barriers use this stack's line-up, HSE06 edges for the channel, and dielectric-dependent PBE0 edges for the vibrating glass. The channel is two mirrored halves, whose backs are capped with hydrogen and face each other across a gap.", "check_against_measurements": {"summary": "Barriers for holes were compared with 18 photoemission values from three groups, mostly of simple oxides on GaN. A change of insulator within one group's values was 0.63 eV off, against 1.03 eV for predicting no change, but among the metal oxides alone it was hardly better than predicting no change. Barriers for electrons failed the same check (1.6 eV off, no better than no change), and oxynitrides, the interface's own dipole and the other properties are unchecked.", "properties": {"barrier for holes": {"bar": "missed, with an error in a change of 0.63 eV, where 0.5 was allowed and predicting no change gives 1.03", "least_change_taken_as_resolved": "0.65 eV"}}, "failed": {"barrier for electrons": "an error in a change of 1.63 eV, against a bar of 0.50 and 1.60 for predicting no change"}}, "known_limit": "Against 12 measured cases on GaN and SiC, ten of this method's conduction edges were within about 0.8 eV, as often high as low. MgO's was about 3 eV too low, and that of an oxide of Al and Ti 1.5 eV too high. So a change in the barrier for electrons between insulators was no better than predicting none.", "caveats": ["By our own rule, a cell is partly crystallised if its cations' strongest Bragg peak is over half a perfect crystal's. Glassy ones have 0.15 to 0.4 of it, and some lie between.", "The hybrid's gaps of these glasses can miss those of real films by about 2 eV either way. Silica's is 9.9 eV against a measured 8.9 (Afanas'ev and Stesmans, 2000), and MgO's barriers on GaN are 2.3 eV for holes and 0.1 for electrons, against a measured 1.2 and 2.8 (Supardan and colleagues, 2019)."], "against_photoemission": "This very pair wasn't compared. In the check's TiO₂ on GaN, the insulator's conduction edge over the channel's valence edge is 0.53 eV above one group's measured value, and the barrier for holes is 0.34 eV above one group's measured value. This design may miss by another amount.", "quench_ps": 13.8, "partly_crystallised": false, "strongest_bragg_peak_of_the_cations": 0.27, "barriers_ev": {"electrons": 0.489, "holes": 1.031}, "r2scan_gap_at_one_k_point_ev": 2.416, "largest_force_left_ev_angstrom": 0.152, "structure_from_learned_potential": {"lattice_angstrom": [[9.567, 5.524, 0.0], [-9.567, 5.524, 0.0], [0.0, 0.0, 46.167]], "sites_fractional": [["Ga", 0.9998, 0.4996, 0.6088], ["Ga", 0.1639, 0.831, 0.6071], ["Ga", 0.9991, 0.0007, 0.6067], ["Ga", 0.1644, 0.3309, 0.6088], ["Ga", 0.3319, 0.6674, 0.6099], ["Ga", 0.3273, 0.1623, 0.608], ["Ga", 0.499, 0.4961, 0.6072], ["Ga", 0.6649, 0.8323, 0.6071], ["Ga", 0.4951, 0.9975, 0.6067], ["Ga", 0.6634, 0.3275, 0.6074], ["Ga", 0.8315, 0.6665, 0.6054], ["Ga", 0.8278, 0.1628, 0.6079], ["N", 0.1673, 0.6658, 0.5939], ["N", 0.3289, 0.9976, 0.5931], ["N", 0.1645, 0.1653, 0.5931], ["N", 0.3334, 0.5015, 0.5952], ["N", 0.497, 0.8314, 0.5941], ["N", 0.4957, 0.3266, 0.5938], ["N", 0.6637, 0.6655, 0.5931], ["N", 0.8318, 0.9984, 0.5935], ["N", 0.6628, 0.1635, 0.5932], ["N", 0.8305, 0.4966, 0.5939], ["N", 0.9985, 0.8333, 0.5933], ["N", 0.9961, 0.3299, 0.5947], ["Ga", 0.1672, 0.6665, 0.5519], ["Ga", 0.3326, 0.9999, 0.5514], ["Ga", 0.1667, 0.1668, 0.5514], ["Ga", 0.3332, 0.5006, 0.5524], ["Ga", 0.499, 0.8325, 0.5518], ["Ga", 0.4993, 0.3319, 0.5516], ["Ga", 0.6661, 0.6666, 0.5512], ["Ga", 0.8333, 1.0, 0.5515], ["Ga", 0.6664, 0.1664, 0.5513], ["Ga", 0.8333, 0.4991, 0.5517], ["Ga", 0.0004, 0.8338, 0.5512], ["Ga", 0.9997, 0.3329, 0.5522], ["N", 0.0, 0.5, 0.5376], ["N", 0.1667, 0.8333, 0.5376], ["N", 0.0, 0.0, 0.5376], ["N", 0.1667, 0.3333, 0.5376], ["N", 0.3333, 0.6667, 0.5376], ["N", 0.3333, 0.1667, 0.5376], ["N", 0.5, 0.5, 0.5376], ["N", 0.6667, 0.8333, 0.5376], ["N", 0.5, 0.0, 0.5376], ["N", 0.6667, 0.3333, 0.5376], ["N", 0.8333, 0.6667, 0.5376], ["N", 0.8333, 0.1667, 0.5376], ["Ga", 0.0, 0.5, 0.4952], ["Ga", 0.1667, 0.8333, 0.4952], ["Ga", 0.0, 0.0, 0.4952], ["Ga", 0.1667, 0.3333, 0.4952], ["Ga", 0.3333, 0.6667, 0.4952], ["Ga", 0.3333, 0.1667, 0.4952], ["Ga", 0.5, 0.5, 0.4952], ["Ga", 0.6667, 0.8333, 0.4952], ["Ga", 0.5, 0.0, 0.4952], ["Ga", 0.6667, 0.3333, 0.4952], ["Ga", 0.8333, 0.6667, 0.4952], ["Ga", 0.8333, 0.1667, 0.4952], ["N", 0.1667, 0.6667, 0.4814], ["N", 0.3333, 1.0, 0.4814], ["N", 0.1667, 0.1667, 0.4814], ["N", 0.3333, 0.5, 0.4814], ["N", 0.5, 0.8333, 0.4814], ["N", 0.5, 0.3333, 0.4814], ["N", 0.6667, 0.6667, 0.4814], ["N", 0.8333, 1.0, 0.4814], ["N", 0.6667, 0.1667, 0.4814], ["N", 0.8333, 0.5, 0.4814], ["N", 0.0, 0.8333, 0.4814], ["N", 1.0, 0.3333, 0.4814], ["Ga", 0.1667, 0.6667, 0.439], ["Ga", 0.3333, 1.0, 0.439], ["Ga", 0.1667, 0.1667, 0.439], ["Ga", 0.3333, 0.5, 0.439], ["Ga", 0.5, 0.8333, 0.439], ["Ga", 0.5, 0.3333, 0.439], ["Ga", 0.6667, 0.6667, 0.439], ["Ga", 0.8333, 1.0, 0.439], ["Ga", 0.6667, 0.1667, 0.439], ["Ga", 0.8333, 0.5, 0.439], ["Ga", 0.0, 0.8333, 0.439], ["Ga", 1.0, 0.3333, 0.439], ["N", 0.0, 0.5, 0.4251], ["N", 0.1667, 0.8333, 0.4251], ["N", 0.0, 0.0, 0.4251], ["N", 0.1667, 0.3333, 0.4251], ["N", 0.3333, 0.6667, 0.4251], ["N", 0.3333, 0.1667, 0.4251], ["N", 0.5, 0.5, 0.4251], ["N", 0.6667, 0.8333, 0.4251], ["N", 0.5, 0.0, 0.4251], ["N", 0.6667, 0.3333, 0.4251], ["N", 0.8333, 0.6667, 0.4251], ["N", 0.8333, 0.1667, 0.4251], ["Ga", 0.0, 0.5, 0.3827], ["Ga", 0.1667, 0.8333, 0.3827], ["Ga", 0.0, 0.0, 0.3827], ["Ga", 0.1667, 0.3333, 0.3827], ["Ga", 0.3333, 0.6667, 0.3827], ["Ga", 0.3333, 0.1667, 0.3827], ["Ga", 0.5, 0.5, 0.3827], ["Ga", 0.6667, 0.8333, 0.3827], ["Ga", 0.5, 0.0, 0.3827], ["Ga", 0.6667, 0.3333, 0.3827], ["Ga", 0.8333, 0.6667, 0.3827], ["Ga", 0.8333, 0.1667, 0.3827], ["N", 0.1667, 0.6667, 0.3689], ["N", 0.3333, 1.0, 0.3689], ["N", 0.1667, 0.1667, 0.3689], ["N", 0.3333, 0.5, 0.3689], ["N", 0.5, 0.8333, 0.3689], ["N", 0.5, 0.3333, 0.3689], ["N", 0.6667, 0.6667, 0.3689], ["N", 0.8333, 1.0, 0.3689], ["N", 0.6667, 0.1667, 0.3689], ["N", 0.8333, 0.5, 0.3689], ["N", 0.0, 0.8333, 0.3689], ["N", 1.0, 0.3333, 0.3689], ["H", 0.3333, 1.0, 0.3468], ["H", 0.1667, 0.1667, 0.3468], ["H", 0.3333, 0.5, 0.3468], ["H", 0.5, 0.8333, 0.3468], ["H", 0.6667, 0.6667, 0.3468], ["H", 0.6667, 0.1667, 0.3468], ["H", 0.8333, 0.5, 0.3468], ["H", 0.0, 0.8333, 0.3468], ["H", 1.0, 0.3333, 0.3468], ["Ga", 0.0012, 0.4981, 0.0031], ["Ga", 0.1695, 0.8352, 0.0062], ["Ga", 0.0034, 0.007, 0.9989], ["Ga", 0.1731, 0.3384, 0.0039], ["Ga", 0.3375, 0.6691, 0.9979], ["Ga", 0.3366, 0.1743, 0.9956], ["Ga", 0.5032, 0.5012, 0.9985], ["Ga", 0.6728, 0.8328, 0.9997], ["Ga", 0.5043, 0.9999, 0.9983], ["Ga", 0.6685, 0.3322, 0.0009], ["Ga", 0.8355, 0.6659, 0.9994], ["Ga", 0.8323, 0.1653, 0.9998], ["N", 0.1698, 0.6686, 0.0146], ["N", 0.3356, 0.0057, 0.0119], ["N", 0.1722, 0.1682, 0.0142], ["N", 0.3419, 0.5078, 0.0146], ["N", 0.5039, 0.8334, 0.0128], ["N", 0.5003, 0.3331, 0.0128], ["N", 0.6699, 0.6637, 0.0144], ["N", 0.8369, 0.0, 0.0141], ["N", 0.6661, 0.1659, 0.0148], ["N", 0.835, 0.5008, 0.0146], ["N", 0.0013, 0.8362, 0.0127], ["N", 0.001, 0.3311, 0.0151], ["Ga", 0.1679, 0.666, 0.0571], ["Ga", 0.3361, 0.0036, 0.0557], ["Ga", 0.1681, 0.1662, 0.056], ["Ga", 0.3361, 0.5023, 0.0563], ["Ga", 0.5007, 0.8333, 0.0553], ["Ga", 0.4994, 0.3333, 0.0553], ["Ga", 0.6664, 0.6657, 0.056], ["Ga", 0.8336, 0.0, 0.0559], ["Ga", 0.6668, 0.1665, 0.0562], ["Ga", 0.8327, 0.5, 0.0565], ["Ga", 0.9983, 0.8337, 0.0563], ["Ga", 0.9992, 0.3317, 0.0569], ["N", 0.0, 0.5, 0.0701], ["N", 0.1667, 0.8333, 0.0701], ["N", 0.0, 0.0, 0.0701], ["N", 0.1667, 0.3333, 0.0701], ["N", 0.3333, 0.6667, 0.0701], ["N", 0.3333, 0.1667, 0.0701], ["N", 0.5, 0.5, 0.0701], ["N", 0.6667, 0.8333, 0.0701], ["N", 0.5, 0.0, 0.0701], ["N", 0.6667, 0.3333, 0.0701], ["N", 0.8333, 0.6667, 0.0701], ["N", 0.8333, 0.1667, 0.0701], ["Ga", 0.0, 0.5, 0.1125], ["Ga", 0.1667, 0.8333, 0.1125], ["Ga", 0.0, 0.0, 0.1125], ["Ga", 0.1667, 0.3333, 0.1125], ["Ga", 0.3333, 0.6667, 0.1125], ["Ga", 0.3333, 0.1667, 0.1125], ["Ga", 0.5, 0.5, 0.1125], ["Ga", 0.6667, 0.8333, 0.1125], ["Ga", 0.5, 0.0, 0.1125], ["Ga", 0.6667, 0.3333, 0.1125], ["Ga", 0.8333, 0.6667, 0.1125], ["Ga", 0.8333, 0.1667, 0.1125], ["N", 0.1667, 0.6667, 0.1264], ["N", 0.3333, 1.0, 0.1264], ["N", 0.1667, 0.1667, 0.1264], ["N", 0.3333, 0.5, 0.1264], ["N", 0.5, 0.8333, 0.1264], ["N", 0.5, 0.3333, 0.1264], ["N", 0.6667, 0.6667, 0.1264], ["N", 0.8333, 1.0, 0.1264], ["N", 0.6667, 0.1667, 0.1264], ["N", 0.8333, 0.5, 0.1264], ["N", 0.0, 0.8333, 0.1264], ["N", 1.0, 0.3333, 0.1264], ["Ga", 0.1667, 0.6667, 0.1688], ["Ga", 0.3333, 1.0, 0.1688], ["Ga", 0.1667, 0.1667, 0.1688], ["Ga", 0.3333, 0.5, 0.1688], ["Ga", 0.5, 0.8333, 0.1688], ["Ga", 0.5, 0.3333, 0.1688], ["Ga", 0.6667, 0.6667, 0.1688], ["Ga", 0.8333, 1.0, 0.1688], ["Ga", 0.6667, 0.1667, 0.1688], ["Ga", 0.8333, 0.5, 0.1688], ["Ga", 0.0, 0.8333, 0.1688], ["Ga", 1.0, 0.3333, 0.1688], ["N", 0.0, 0.5, 0.1826], ["N", 0.1667, 0.8333, 0.1826], ["N", 0.0, 0.0, 0.1826], ["N", 0.1667, 0.3333, 0.1826], ["N", 0.3333, 0.6667, 0.1826], ["N", 0.3333, 0.1667, 0.1826], ["N", 0.5, 0.5, 0.1826], ["N", 0.6667, 0.8333, 0.1826], ["N", 0.5, 0.0, 0.1826], ["N", 0.6667, 0.3333, 0.1826], ["N", 0.8333, 0.6667, 0.1826], ["N", 0.8333, 0.1667, 0.1826], ["Ga", 0.0, 0.5, 0.225], ["Ga", 0.1667, 0.8333, 0.225], ["Ga", 0.0, 0.0, 0.225], ["Ga", 0.1667, 0.3333, 0.225], ["Ga", 0.3333, 0.6667, 0.225], ["Ga", 0.3333, 0.1667, 0.225], ["Ga", 0.5, 0.5, 0.225], ["Ga", 0.6667, 0.8333, 0.225], ["Ga", 0.5, 0.0, 0.225], ["Ga", 0.6667, 0.3333, 0.225], ["Ga", 0.8333, 0.6667, 0.225], ["Ga", 0.8333, 0.1667, 0.225], ["N", 0.1667, 0.6667, 0.2389], ["N", 0.3333, 1.0, 0.2389], ["N", 0.1667, 0.1667, 0.2389], ["N", 0.3333, 0.5, 0.2389], ["N", 0.5, 0.8333, 0.2389], ["N", 0.5, 0.3333, 0.2389], ["N", 0.6667, 0.6667, 0.2389], ["N", 0.8333, 1.0, 0.2389], ["N", 0.6667, 0.1667, 0.2389], ["N", 0.8333, 0.5, 0.2389], ["N", 0.0, 0.8333, 0.2389], ["N", 1.0, 0.3333, 0.2389], ["H", 0.3333, 1.0, 0.261], ["H", 0.1667, 0.1667, 0.261], ["H", 0.3333, 0.5, 0.261], ["H", 0.5, 0.8333, 0.261], ["H", 0.6667, 0.6667, 0.261], ["H", 0.6667, 0.1667, 0.261], ["H", 0.8333, 0.5, 0.261], ["H", 0.0, 0.8333, 0.261], ["H", 1.0, 0.3333, 0.261], ["O", 0.9474, 0.3081, 0.8003], ["Ti", 0.6916, 0.4981, 0.6625], ["Ti", 0.5959, 0.4062, 0.7797], ["Ti", 0.5141, 0.3334, 0.9263], ["Ti", 0.3353, 0.0068, 0.6708], ["O", 0.474, 0.0075, 0.6463], ["O", 0.5058, 0.4806, 0.8013], ["O", 0.3381, 0.2152, 0.9548], ["O", 0.4035, 0.7302, 0.7129], ["O", 0.8798, 0.2078, 0.7477], ["O", 0.1464, 0.5181, 0.7018], ["Ti", 0.9524, 0.315, 0.7181], ["O", 0.5342, 0.1935, 0.9152], ["O", 0.1684, 0.1892, 0.9019], ["Ti", 0.7852, 0.1091, 0.7819], ["Sn", 0.0937, 0.5622, 0.87], ["Sn", 0.7947, 0.3272, 0.8278], ["O", 0.1421, 0.9817, 0.6929], ["O", 0.7885, 0.2489, 0.6959], ["Ti", 0.1213, 0.396, 0.7852], ["O", 0.9989, 0.7572, 0.7436], ["O", 0.3606, 0.8363, 0.8185], ["O", 0.3008, 0.2637, 0.7024], ["O", 0.0421, 0.292, 0.9266], ["O", 0.6079, 0.7598, 0.8167], ["Sn", 0.8172, 0.9976, 0.6732], ["O", 0.4152, 0.1845, 0.8108], ["O", 0.3107, 0.6648, 0.959], ["O", 0.7204, 0.3561, 0.7908], ["O", 0.4202, 0.7066, 0.7699], ["O", 0.6282, 0.7095, 0.9065], ["Ti", 0.5949, 0.5994, 0.7253], ["O", 0.4842, 0.1246, 0.6925], ["Ti", 0.2699, 0.5595, 0.7325], ["O", 0.1053, 0.3828, 0.8718], ["O", 0.054, 0.9311, 0.8175], ["O", 0.0956, 0.7115, 0.7945], ["O", 0.6254, 0.0071, 0.7609], ["O", 0.7764, 0.123, 0.6463], ["O", 0.8069, 0.1428, 0.9616], ["Sn", 0.1685, 0.4969, 0.9391], ["O", 0.6789, 0.331, 0.9609], ["Ti", 0.9749, 0.8212, 0.6731], ["Sn", 0.8538, 0.4928, 0.9379], ["Sn", 0.2851, 0.2747, 0.7441], ["O", 0.1482, 0.3571, 0.7411], ["O", 0.1385, 0.7646, 0.8563], ["O", 0.8409, 0.958, 0.853], ["O", 0.8553, 0.9977, 0.7874], ["Ti", 0.1597, 0.1999, 0.942], ["O", 0.6992, 0.7974, 0.9625], ["O", 0.4144, 0.5406, 0.8545], ["O", 0.8532, 0.8484, 0.6917], ["Ti", 0.2727, 0.7409, 0.7851], ["O", 0.5457, 0.4816, 0.6448], ["O", 0.2492, 0.5297, 0.8092], ["O", 0.2673, 0.8481, 0.697], ["Sn", 0.1571, 0.1745, 0.6732], ["O", 0.95, 0.524, 0.8398], ["O", 0.5523, 0.6419, 0.6881], ["O", 0.3132, 0.4942, 0.9098], ["O", 0.2605, 0.2354, 0.8461], ["Ti", 0.4514, 0.5941, 0.8157], ["O", 0.0437, 0.557, 0.9116], ["Sn", 0.1507, 0.66, 0.673], ["Ti", 0.5332, 0.8403, 0.7439], ["O", 0.8319, 0.6836, 0.8188], ["O", 0.8338, 0.6664, 0.6457], ["O", 0.6295, 0.9532, 0.6921], ["O", 0.9886, 0.9982, 0.6476], ["O", 0.7087, 0.5592, 0.7533], ["O", 0.6527, 0.3324, 0.8532], ["O", 0.2923, 0.6974, 0.8808], ["Ti", 0.5076, 0.7648, 0.6761], ["O", 0.2934, 0.127, 0.6477], ["O", 0.4123, 0.5004, 0.7375], ["O", 0.5229, 0.8705, 0.8684], ["O", 0.2057, 0.3616, 0.965], ["O", 0.7031, 0.5282, 0.7012], ["O", 0.9819, 0.1639, 0.693], ["Ti", 0.6763, 0.6564, 0.9401], ["O", 0.693, 0.4977, 0.9176], ["O", 0.6583, 0.8357, 0.6468], ["O", 0.7476, 0.0692, 0.9033], ["O", 0.4344, 0.3388, 0.8904], ["Sn", 0.7118, 0.0267, 0.8587], ["O", 0.0183, 0.511, 0.6473], ["Ti", 0.9082, 0.2459, 0.8993], ["O", 0.0413, 0.0443, 0.9599], ["Sn", 0.2137, 0.1164, 0.806], ["O", 0.6515, 0.772, 0.739], ["O", 0.0022, 0.491, 0.9635], ["O", 0.6767, 0.3256, 0.6488], ["Sn", 0.6563, 0.1402, 0.9386], ["O", 0.8118, 0.32, 0.9148], ["Sn", 0.4569, 0.6708, 0.888], ["Ti", 0.871, 0.5902, 0.7289], ["O", 0.8478, 0.656, 0.9588], ["O", 0.1995, 0.0667, 0.7581], ["O", 0.3843, 0.0359, 0.8646], ["Sn", 0.8199, 0.8547, 0.8173], ["O", 0.315, 0.8686, 0.7567], ["O", 0.4721, 0.2976, 0.7539], ["O", 0.9814, 0.6761, 0.6915], ["O", 0.4925, 0.9989, 0.9595], ["Sn", 0.451, 0.2345, 0.8541], ["Ti", 0.0146, 0.732, 0.8246], ["Ti", 0.3454, 0.8651, 0.8562], ["O", 0.5309, 0.5038, 0.9582], ["Sn", 0.1854, 0.9082, 0.733], ["O", 0.156, 0.8278, 0.6473], ["Ti", 0.6451, 0.1552, 0.673], ["Ti", 0.2501, 0.3386, 0.8784], ["O", 0.1848, 0.3241, 0.6469], ["O", 0.9121, 0.4577, 0.7312], ["O", 0.1586, 0.5624, 0.762], ["O", 0.2007, 0.2721, 0.7862], ["O", 0.8501, 0.2379, 0.8602], ["O", 0.6953, 0.1038, 0.8184], ["O", 0.3422, 0.6941, 0.6512]]}, "structure_after_r2scan": {"lattice_angstrom": [[9.567, 5.524, 0.0], [-9.567, 5.524, 0.0], [0.0, 0.0, 46.167]], "sites_fractional": [["Ga", 0.0005, 0.5006, 0.6089], ["Ga", 0.164, 0.8311, 0.6073], ["Ga", 0.9976, 0.001, 0.6067], ["Ga", 0.1629, 0.3313, 0.6084], ["Ga", 0.3323, 0.6672, 0.6096], ["Ga", 0.3264, 0.1622, 0.6079], ["Ga", 0.4954, 0.4961, 0.605], ["Ga", 0.6638, 0.8319, 0.6071], ["Ga", 0.4958, 0.9999, 0.607], ["Ga", 0.6634, 0.3347, 0.6079], ["Ga", 0.8294, 0.6659, 0.6062], ["Ga", 0.8256, 0.163, 0.6086], ["N", 0.1679, 0.6668, 0.5939], ["N", 0.3288, 0.9978, 0.5933], ["N", 0.1636, 0.1651, 0.5932], ["N", 0.3298, 0.5011, 0.5942], ["N", 0.4976, 0.8335, 0.5944], ["N", 0.4946, 0.3269, 0.5935], ["N", 0.6636, 0.6662, 0.5928], ["N", 0.8301, 0.9992, 0.5938], ["N", 0.6628, 0.1682, 0.594], ["N", 0.8314, 0.4994, 0.5942], ["N", 0.9973, 0.8329, 0.594], ["N", 0.9938, 0.3297, 0.5948], ["Ga", 0.1673, 0.6666, 0.5519], ["Ga", 0.3327, 1.0, 0.5515], ["Ga", 0.1667, 0.1669, 0.5514], ["Ga", 0.3321, 0.5005, 0.5518], ["Ga", 0.4991, 0.833, 0.5518], ["Ga", 0.4993, 0.3316, 0.5514], ["Ga", 0.6666, 0.6671, 0.551], ["Ga", 0.833, 0.0004, 0.5516], ["Ga", 0.6665, 0.1672, 0.5517], ["Ga", 0.8334, 0.4996, 0.5518], ["Ga", 0.0001, 0.8336, 0.5515], ["Ga", 0.9991, 0.3327, 0.5524], ["N", 0.0, 0.5, 0.5376], ["N", 0.1667, 0.8333, 0.5376], ["N", 0.0, 0.0, 0.5376], ["N", 0.1667, 0.3333, 0.5376], ["N", 0.3333, 0.6667, 0.5376], ["N", 0.3333, 0.1667, 0.5376], ["N", 0.5, 0.5, 0.5376], ["N", 0.6667, 0.8333, 0.5376], ["N", 0.5, 0.0, 0.5376], ["N", 0.6667, 0.3333, 0.5376], ["N", 0.8333, 0.6667, 0.5376], ["N", 0.8333, 0.1667, 0.5376], ["Ga", 0.0, 0.5, 0.4952], ["Ga", 0.1667, 0.8333, 0.4952], ["Ga", 0.0, 0.0, 0.4952], ["Ga", 0.1667, 0.3333, 0.4952], ["Ga", 0.3333, 0.6667, 0.4952], ["Ga", 0.3333, 0.1667, 0.4952], ["Ga", 0.5, 0.5, 0.4952], ["Ga", 0.6667, 0.8333, 0.4952], ["Ga", 0.5, 0.0, 0.4952], ["Ga", 0.6667, 0.3333, 0.4952], ["Ga", 0.8333, 0.6667, 0.4952], ["Ga", 0.8333, 0.1667, 0.4952], ["N", 0.1667, 0.6667, 0.4814], ["N", 0.3333, 1.0, 0.4814], ["N", 0.1667, 0.1667, 0.4814], ["N", 0.3333, 0.5, 0.4814], ["N", 0.5, 0.8333, 0.4814], ["N", 0.5, 0.3333, 0.4814], ["N", 0.6667, 0.6667, 0.4814], ["N", 0.8333, 1.0, 0.4814], ["N", 0.6667, 0.1667, 0.4814], ["N", 0.8333, 0.5, 0.4814], ["N", 0.0, 0.8333, 0.4814], ["N", 1.0, 0.3333, 0.4814], ["Ga", 0.1667, 0.6667, 0.439], ["Ga", 0.3333, 1.0, 0.439], ["Ga", 0.1667, 0.1667, 0.439], ["Ga", 0.3333, 0.5, 0.439], ["Ga", 0.5, 0.8333, 0.439], ["Ga", 0.5, 0.3333, 0.439], ["Ga", 0.6667, 0.6667, 0.439], ["Ga", 0.8333, 1.0, 0.439], ["Ga", 0.6667, 0.1667, 0.439], ["Ga", 0.8333, 0.5, 0.439], ["Ga", 0.0, 0.8333, 0.439], ["Ga", 1.0, 0.3333, 0.439], ["N", 0.0, 0.5, 0.4251], ["N", 0.1667, 0.8333, 0.4251], ["N", 0.0, 0.0, 0.4251], ["N", 0.1667, 0.3333, 0.4251], ["N", 0.3333, 0.6667, 0.4251], ["N", 0.3333, 0.1667, 0.4251], ["N", 0.5, 0.5, 0.4251], ["N", 0.6667, 0.8333, 0.4251], ["N", 0.5, 0.0, 0.4251], ["N", 0.6667, 0.3333, 0.4251], ["N", 0.8333, 0.6667, 0.4251], ["N", 0.8333, 0.1667, 0.4251], ["Ga", 0.0, 0.5, 0.3827], ["Ga", 0.1667, 0.8333, 0.3827], ["Ga", 0.0, 0.0, 0.3827], ["Ga", 0.1667, 0.3333, 0.3827], ["Ga", 0.3333, 0.6667, 0.3827], ["Ga", 0.3333, 0.1667, 0.3827], ["Ga", 0.5, 0.5, 0.3827], ["Ga", 0.6667, 0.8333, 0.3827], ["Ga", 0.5, 0.0, 0.3827], ["Ga", 0.6667, 0.3333, 0.3827], ["Ga", 0.8333, 0.6667, 0.3827], ["Ga", 0.8333, 0.1667, 0.3827], ["N", 0.1667, 0.6667, 0.3689], ["N", 0.3333, 1.0, 0.3689], ["N", 0.1667, 0.1667, 0.3689], ["N", 0.3333, 0.5, 0.3689], ["N", 0.5, 0.8333, 0.3689], ["N", 0.5, 0.3333, 0.3689], ["N", 0.6667, 0.6667, 0.3689], ["N", 0.8333, 1.0, 0.3689], ["N", 0.6667, 0.1667, 0.3689], ["N", 0.8333, 0.5, 0.3689], ["N", 0.0, 0.8333, 0.3689], ["N", 1.0, 0.3333, 0.3689], ["H", 0.3333, 1.0, 0.3468], ["H", 0.1667, 0.1667, 0.3468], ["H", 0.3333, 0.5, 0.3468], ["H", 0.5, 0.8333, 0.3468], ["H", 0.6667, 0.6667, 0.3468], ["H", 0.6667, 0.1667, 0.3468], ["H", 0.8333, 0.5, 0.3468], ["H", 0.0, 0.8333, 0.3468], ["H", 1.0, 0.3333, 0.3468], ["Ga", 0.0014, 0.4982, 0.0031], ["Ga", 0.17, 0.8353, 0.006], ["Ga", 0.0044, 0.0077, 0.9989], ["Ga", 0.1733, 0.3382, 0.0038], ["Ga", 0.3375, 0.669, 0.998], ["Ga", 0.3376, 0.1751, 0.9958], ["Ga", 0.5042, 0.5015, 0.9986], ["Ga", 0.6734, 0.8326, 0.9997], ["Ga", 0.505, 0.0002, 0.9985], ["Ga", 0.6695, 0.3326, 0.0007], ["Ga", 0.8361, 0.666, 0.9993], ["Ga", 0.8326, 0.1656, 0.9998], ["N", 0.1702, 0.6687, 0.0146], ["N", 0.3365, 0.0058, 0.0119], ["N", 0.1733, 0.1688, 0.0142], ["N", 0.3425, 0.5075, 0.0144], ["N", 0.5043, 0.8333, 0.0128], ["N", 0.5017, 0.3336, 0.0128], ["N", 0.6707, 0.6639, 0.0144], ["N", 0.8375, 0.0005, 0.0139], ["N", 0.6668, 0.1664, 0.0148], ["N", 0.8356, 0.5011, 0.0145], ["N", 0.002, 0.8368, 0.0126], ["N", 0.0016, 0.3314, 0.015], ["Ga", 0.1679, 0.666, 0.057], ["Ga", 0.3362, 0.0037, 0.0558], ["Ga", 0.1681, 0.1663, 0.0561], ["Ga", 0.3361, 0.5023, 0.0562], ["Ga", 0.5008, 0.8332, 0.0553], ["Ga", 0.4997, 0.3335, 0.0554], ["Ga", 0.6665, 0.6658, 0.056], ["Ga", 0.8336, 0.0, 0.0558], ["Ga", 0.6668, 0.1666, 0.0562], ["Ga", 0.8326, 0.5001, 0.0565], ["Ga", 0.9983, 0.8338, 0.0562], ["Ga", 0.9993, 0.3318, 0.0568], ["N", 0.0, 0.5, 0.0701], ["N", 0.1667, 0.8333, 0.0701], ["N", 0.0, 0.0, 0.0701], ["N", 0.1667, 0.3333, 0.0701], ["N", 0.3333, 0.6667, 0.0701], ["N", 0.3333, 0.1667, 0.0701], ["N", 0.5, 0.5, 0.0701], ["N", 0.6667, 0.8333, 0.0701], ["N", 0.5, 0.0, 0.0701], ["N", 0.6667, 0.3333, 0.0701], ["N", 0.8333, 0.6667, 0.0701], ["N", 0.8333, 0.1667, 0.0701], ["Ga", 0.0, 0.5, 0.1125], ["Ga", 0.1667, 0.8333, 0.1125], ["Ga", 0.0, 0.0, 0.1125], ["Ga", 0.1667, 0.3333, 0.1125], ["Ga", 0.3333, 0.6667, 0.1125], ["Ga", 0.3333, 0.1667, 0.1125], ["Ga", 0.5, 0.5, 0.1125], ["Ga", 0.6667, 0.8333, 0.1125], ["Ga", 0.5, 0.0, 0.1125], ["Ga", 0.6667, 0.3333, 0.1125], ["Ga", 0.8333, 0.6667, 0.1125], ["Ga", 0.8333, 0.1667, 0.1125], ["N", 0.1667, 0.6667, 0.1264], ["N", 0.3333, 1.0, 0.1264], ["N", 0.1667, 0.1667, 0.1264], ["N", 0.3333, 0.5, 0.1264], ["N", 0.5, 0.8333, 0.1264], ["N", 0.5, 0.3333, 0.1264], ["N", 0.6667, 0.6667, 0.1264], ["N", 0.8333, 1.0, 0.1264], ["N", 0.6667, 0.1667, 0.1264], ["N", 0.8333, 0.5, 0.1264], ["N", 0.0, 0.8333, 0.1264], ["N", 1.0, 0.3333, 0.1264], ["Ga", 0.1667, 0.6667, 0.1688], ["Ga", 0.3333, 1.0, 0.1688], ["Ga", 0.1667, 0.1667, 0.1688], ["Ga", 0.3333, 0.5, 0.1688], ["Ga", 0.5, 0.8333, 0.1688], ["Ga", 0.5, 0.3333, 0.1688], ["Ga", 0.6667, 0.6667, 0.1688], ["Ga", 0.8333, 1.0, 0.1688], ["Ga", 0.6667, 0.1667, 0.1688], ["Ga", 0.8333, 0.5, 0.1688], ["Ga", 0.0, 0.8333, 0.1688], ["Ga", 1.0, 0.3333, 0.1688], ["N", 0.0, 0.5, 0.1826], ["N", 0.1667, 0.8333, 0.1826], ["N", 0.0, 0.0, 0.1826], ["N", 0.1667, 0.3333, 0.1826], ["N", 0.3333, 0.6667, 0.1826], ["N", 0.3333, 0.1667, 0.1826], ["N", 0.5, 0.5, 0.1826], ["N", 0.6667, 0.8333, 0.1826], ["N", 0.5, 0.0, 0.1826], ["N", 0.6667, 0.3333, 0.1826], ["N", 0.8333, 0.6667, 0.1826], ["N", 0.8333, 0.1667, 0.1826], ["Ga", 0.0, 0.5, 0.225], ["Ga", 0.1667, 0.8333, 0.225], ["Ga", 0.0, 0.0, 0.225], ["Ga", 0.1667, 0.3333, 0.225], ["Ga", 0.3333, 0.6667, 0.225], ["Ga", 0.3333, 0.1667, 0.225], ["Ga", 0.5, 0.5, 0.225], ["Ga", 0.6667, 0.8333, 0.225], ["Ga", 0.5, 0.0, 0.225], ["Ga", 0.6667, 0.3333, 0.225], ["Ga", 0.8333, 0.6667, 0.225], ["Ga", 0.8333, 0.1667, 0.225], ["N", 0.1667, 0.6667, 0.2389], ["N", 0.3333, 1.0, 0.2389], ["N", 0.1667, 0.1667, 0.2389], ["N", 0.3333, 0.5, 0.2389], ["N", 0.5, 0.8333, 0.2389], ["N", 0.5, 0.3333, 0.2389], ["N", 0.6667, 0.6667, 0.2389], ["N", 0.8333, 1.0, 0.2389], ["N", 0.6667, 0.1667, 0.2389], ["N", 0.8333, 0.5, 0.2389], ["N", 0.0, 0.8333, 0.2389], ["N", 1.0, 0.3333, 0.2389], ["H", 0.3333, 1.0, 0.261], ["H", 0.1667, 0.1667, 0.261], ["H", 0.3333, 0.5, 0.261], ["H", 0.5, 0.8333, 0.261], ["H", 0.6667, 0.6667, 0.261], ["H", 0.6667, 0.1667, 0.261], ["H", 0.8333, 0.5, 0.261], ["H", 0.0, 0.8333, 0.261], ["H", 1.0, 0.3333, 0.261], ["O", 0.9523, 0.3051, 0.8006], ["Ti", 0.662, 0.5245, 0.6659], ["Ti", 0.583, 0.3726, 0.7826], ["Ti", 0.5159, 0.3321, 0.9259], ["Ti", 0.3367, 0.0083, 0.6713], ["O", 0.4805, 0.0196, 0.6467], ["O", 0.5211, 0.4722, 0.8045], ["O", 0.3395, 0.2153, 0.9549], ["O", 0.4087, 0.7114, 0.7083], ["O", 0.8695, 0.1956, 0.7474], ["O", 0.1441, 0.5205, 0.7019], ["Ti", 0.9439, 0.3067, 0.7179], ["O", 0.5361, 0.1916, 0.915], ["O", 0.1707, 0.1901, 0.9014], ["Ti", 0.7804, 0.0965, 0.781], ["Sn", 0.0921, 0.5619, 0.8698], ["Sn", 0.8029, 0.3228, 0.8269], ["O", 0.1426, 0.9823, 0.6927], ["O", 0.7793, 0.2419, 0.6959], ["Ti", 0.1228, 0.399, 0.7845], ["O", 0.995, 0.7553, 0.7449], ["O", 0.3629, 0.8327, 0.8179], ["O", 0.2955, 0.2673, 0.7007], ["O", 0.043, 0.2916, 0.9262], ["O", 0.5901, 0.7486, 0.8153], ["Sn", 0.8131, 0.9941, 0.6735], ["O", 0.4298, 0.199, 0.8065], ["O", 0.3092, 0.6627, 0.9592], ["O", 0.7159, 0.328, 0.7893], ["O", 0.4045, 0.7139, 0.761], ["O", 0.6274, 0.7073, 0.9064], ["Ti", 0.5864, 0.5439, 0.7314], ["O", 0.485, 0.1337, 0.6921], ["Ti", 0.2689, 0.5625, 0.7326], ["O", 0.1081, 0.3828, 0.8719], ["O", 0.083, 0.9404, 0.8172], ["O", 0.0958, 0.7031, 0.7957], ["O", 0.6283, 0.9778, 0.7603], ["O", 0.7663, 0.1186, 0.6473], ["O", 0.8094, 0.1458, 0.9615], ["Sn", 0.1672, 0.4962, 0.939], ["O", 0.6813, 0.331, 0.9607], ["Ti", 0.9742, 0.8173, 0.6732], ["Sn", 0.8557, 0.4931, 0.9373], ["Sn", 0.2739, 0.2765, 0.742], ["O", 0.1346, 0.3553, 0.7412], ["O", 0.1403, 0.7646, 0.8568], ["O", 0.8281, 0.9392, 0.8528], ["O", 0.8603, 0.9923, 0.7882], ["Ti", 0.1628, 0.2013, 0.9416], ["O", 0.6984, 0.7959, 0.9624], ["O", 0.4174, 0.5323, 0.8569], ["O", 0.8571, 0.8479, 0.6921], ["Ti", 0.2766, 0.7497, 0.7828], ["O", 0.5181, 0.4847, 0.6436], ["O", 0.2633, 0.5267, 0.8086], ["O", 0.272, 0.8502, 0.6979], ["Sn", 0.1518, 0.1721, 0.6718], ["O", 0.9485, 0.5176, 0.8403], ["O", 0.57, 0.6097, 0.6898], ["O", 0.3131, 0.4921, 0.9104], ["O", 0.2716, 0.2382, 0.8444], ["Ti", 0.4476, 0.5727, 0.8179], ["O", 0.0458, 0.5602, 0.9117], ["Sn", 0.1556, 0.6614, 0.6728], ["Ti", 0.5606, 0.8255, 0.7374], ["O", 0.8397, 0.6904, 0.8205], ["O", 0.8183, 0.6662, 0.647], ["O", 0.6332, 0.9044, 0.6972], ["O", 0.9849, 0.9976, 0.6477], ["O", 0.7177, 0.5399, 0.7578], ["O", 0.6567, 0.3305, 0.8509], ["O", 0.2918, 0.6936, 0.8798], ["Ti", 0.5107, 0.7274, 0.6754], ["O", 0.2901, 0.1256, 0.6476], ["O", 0.3944, 0.4929, 0.7381], ["O", 0.5215, 0.8684, 0.8689], ["O", 0.2038, 0.36, 0.9649], ["O", 0.7058, 0.5062, 0.7048], ["O", 0.977, 0.1591, 0.6933], ["Ti", 0.6775, 0.6557, 0.94], ["O", 0.6942, 0.4969, 0.9174], ["O", 0.6604, 0.8278, 0.6473], ["O", 0.7457, 0.0666, 0.9033], ["O", 0.4369, 0.3356, 0.8903], ["Sn", 0.7103, 0.0218, 0.8583], ["O", 0.019, 0.5156, 0.6474], ["Ti", 0.908, 0.2421, 0.8992], ["O", 0.0427, 0.0476, 0.9598], ["Sn", 0.2244, 0.1236, 0.8033], ["O", 0.6463, 0.7257, 0.7431], ["O", 0.0012, 0.4892, 0.9635], ["O", 0.6672, 0.3452, 0.6496], ["Sn", 0.6582, 0.1392, 0.9383], ["O", 0.8152, 0.3205, 0.9142], ["Sn", 0.4552, 0.6698, 0.8888], ["Ti", 0.8719, 0.5823, 0.7305], ["O", 0.8477, 0.6542, 0.9588], ["O", 0.2042, 0.0758, 0.7565], ["O", 0.3881, 0.0388, 0.8613], ["Sn", 0.7978, 0.8389, 0.8163], ["O", 0.3011, 0.887, 0.7594], ["O", 0.4814, 0.3325, 0.7488], ["O", 0.9856, 0.6788, 0.6924], ["O", 0.496, 0.9983, 0.9596], ["Sn", 0.4567, 0.2383, 0.8527], ["Ti", 0.0277, 0.7501, 0.8241], ["Ti", 0.3466, 0.8637, 0.8549], ["O", 0.5329, 0.5035, 0.9583], ["Sn", 0.1758, 0.908, 0.732], ["O", 0.159, 0.828, 0.6476], ["Ti", 0.6452, 0.186, 0.6698], ["Ti", 0.2521, 0.3391, 0.8779], ["O", 0.1708, 0.3216, 0.6468], ["O", 0.9154, 0.4513, 0.7325], ["O", 0.1551, 0.5623, 0.7632], ["O", 0.2064, 0.2772, 0.7851], ["O", 0.8529, 0.2301, 0.8597], ["O", 0.6958, 0.0953, 0.818], ["O", 0.3468, 0.6861, 0.6509]]}, "definitions": "The barrier for holes is the channel's valence edge less the insulator's, and that for electrons is the insulator's conduction edge less the channel's. By our own rule, the glass's valence edge passes over one filled level for every 20 anions, which in oxides usually puts it 0.2 to 0.7 eV under the highest, and with nitrogen can put it further. Its conduction edge passes over up to as many empty levels that are spread over fewer than ten atoms.", "run_times": ["r²SCAN and HSE06 on the channel's crystal (4 atoms): 11 s on 16 vCPUs (Intel Xeon).", "melt, quench and vibrations of the glass with PET-MAD, 6 runs (105 atoms): 1,969 to 2,118 s each on 4 vCPUs (AMD EPYC).", "r²SCAN relaxation of the glass in the DFT code, 6 runs (105 atoms): 303 to 502 s each on 16 vCPUs (Intel Xeon).", "levels of the glass in the DFT code, once with HSE06 and twice with dielectric-dependent PBE0, 6 runs (105 atoms): 465 to 864 s each on 16 vCPUs (Intel Xeon).", "melt and quench of the insulator on the channel with PET-MAD, 10 runs (288 atoms): 714 to 1,967 s each on 16 vCPUs (AMD EPYC, Intel Xeon).", "r²SCAN relaxation of the stack in the DFT code, 10 runs (378 atoms): 444 to 991 s each on 16 vCPUs (Intel Xeon)."]}